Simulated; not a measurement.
{"formula": "Sc3Mg4Au4", "space_group": "Immm", "property": "relaxed structure and formation energy", "method": {"name": "r²SCAN", "program": "our DFT code", "known_error": "On alloys and other crystals with few anions or none in our tests, it missed measured formation enthalpies by 0.05 eV per atom and volumes by 1.5% on average. Its competing phases and elements may have used any of our builds. Put on one zero, their energies agreed within 0.13 meV per atom in nine of ten, but about one magnetic run in fifty ended in another state."}, "notes": ["A learned potential took the relaxation's first steps, and DFT finished it. No distortion of lower symmetry was looked for, except any that an order of spins or orbitals brings, so the crystal may be unstable against one.", "The values with spin–orbit coupling rest on a further run, with no atom moved. All the others leave it out. In our tests on six compounds, our DFT code and VASP differed by 0.01 eV per atom on average in the coupling's effect on the formation energy.", "The hull is built from a list of measured and predicted phases of these elements, in the same method. Most of those were relaxed by a learned potential and then loosely by DFT, which in a few left the potential's cell as it was.", "In our tests the cohesive energies of 22 transition metals missed by 0.4 eV per atom on average, and a compound carries its elements' errors in proportion.", "The states at the Fermi level are averaged over about 0.1 eV.", "A label such as Sc1 counts that element's sites, in the structure's order.", "The formation energy is relative to hcp Sc (ferromagnetic in r²SCAN, unlike the real metal; the moments lower that metal by about 40 meV per Sc atom), hcp Mg and fcc Au.", "Our list of phases has no other structure of this formula, so none was compared."], "values": {"formation_energy_eV_per_atom": -0.613, "energy_above_hull_meV_per_atom": 53, "cohesive_energy_eV_per_atom": 3.58, "band_gap_eV": 0.0, "states_at_fermi_level_per_eV_per_atom": 0.51, "unenhanced_sommerfeld_coefficient_mJ_per_K2_per_mol_of_atoms": 1.21, "density_g_per_cm3": 7.6, "volume_Å3_per_atom": 20.26, "magnetic_order": "none", "formation_energy_with_spin_orbit_eV_per_atom": -0.642, "band_gap_with_spin_orbit_eV": 0.0, "states_at_fermi_level_with_spin_orbit_per_eV_per_atom": 0.46, "dimensions_of_bonding": 3, "is_polar": false, "nearest_neighbours_Å": {"Mg–Au": 2.73, "Sc–Au": 2.83}, "neighbours": {"Sc1": "4 Au at 2.93 Å, 2 Sc at 3.46 Å and 8 Mg at 3.51 Å", "Sc2": "6 Au (2 at 2.83 and 4 at 2.90 Å), 4 Mg at 3.23 Å and 3 Sc (1 at 3.25 and 2 at 3.46 Å)", "Mg": "4 Au (2 at 2.73, 1 at 2.79 and 1 at 2.80 Å), 5 Mg (1 at 3.02, 2 at 3.35 and 2 at 3.46 Å) and 4 Sc (2 at 3.23 and 2 at 3.51 Å)", "Au1": "2 Mg at 2.79 Å, 6 Sc (4 at 2.90 and 2 at 2.93 Å) and 3 Au (1 at 3.33 and 2 at 3.46 Å)", "Au2": "6 Mg (4 at 2.73 and 2 at 2.80 Å) and 2 Sc at 2.83 Å"}, "lowest_mixture_of_other_formulas": [{"formula": "ScMgAu", "space_group": "Pnma", "share_of_atoms": 0.636, "formation_energy_eV_per_atom": -0.667, "structure_is_from": "OQMD"}, {"formula": "ScMgAu2", "space_group": "Fm-3m", "share_of_atoms": 0.242, "formation_energy_eV_per_atom": -0.781, "structure_is_from": "the Materials Project"}, {"formula": "Mg3Au", "space_group": "P6_3cm", "share_of_atoms": 0.121, "formation_energy_eV_per_atom": -0.434, "structure_is_from": "the Materials Project"}], "energy_above_that_mixture_meV_per_atom": 53}, "structure": {"cell": {"a": 3.461, "b": 8.064, "c": 15.974}, "sites": [["Sc", "2a", 0, 0, 0], ["Sc", "4j", 0.5, 0, 0.3984], ["Mg", "8l", 0, 0.3128, 0.3339], ["Au", "4h", 0, 0.2064, 0.5], ["Au", "4i", 0, 0, 0.2584]], "relaxed_in": "r²SCAN", "before_relaxation": {"source": "a calculated one from the Alexandria database", "space_group": "Immm", "cell": {"a": 3.463, "b": 8.054, "c": 16.283}, "sites": [["Sc", "2a", 0, 0, 0], ["Sc", "4j", 0.5, 0, 0.399], ["Mg", "8l", 0, 0.3129, 0.3358], ["Au", "4h", 0, 0.2064, 0.5], ["Au", "4i", 0, 0, 0.2593]]}}, "notes_on_the_results": {"notes": ["No lower state came from starting with parallel or opposed spins."]}, "run_times": {"relaxation_and_ground_state": ["The learned potential PET-MAD, first guess at the structure, which DFT may not use (11 atoms): 11 s on 4 vCPUs (Intel Xeon).", "Our DFT code, r²SCAN single point, 8 runs (11 atoms): from 12 s (192 k-points, light settings) to 35 s (160 k-points, spin-polarised, light settings) on 4 vCPUs (AMD EPYC), summing to 2.9 min.", "Our DFT code, r²SCAN single point, 4 runs: from 10 s (11 atoms, 480 k-points) to 21 s (22 atoms, 96 k-points, spin-polarised, light settings) on 16 vCPUs (AMD EPYC), summing to 63 s.", "Our DFT code, r²SCAN relaxation, 2 runs (11 atoms): 10 s (192 k-points, 5 steps) and 23 s (480 k-points, 4 steps) on 16 vCPUs (AMD EPYC).", "Our DFT code, r²SCAN single point with band energies (11 atoms, 192 k-points, bands at 205 k-points): 15 s on 16 vCPUs (AMD EPYC).", "Our DFT code, r²SCAN single point with density of states (11 atoms, 80 k-points, 640-point k-mesh for the density of states): 10 s on 16 vCPUs (AMD EPYC).", "Our DFT code, r²SCAN+SOC single point with density of states (11 atoms, 80 k-points, 640-point k-mesh for the density of states): 33 s on 16 vCPUs (AMD EPYC).", "Together these used 53 vCPU-minutes."]}}